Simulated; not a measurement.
{"formula": "Ag2MgAlS4", "space_group": "I-4", "property": "band gap", "method": {"name": "HSE06, without phonons or spin–orbit coupling", "program": "dft", "known_error": "In our tests HSE06 and r²SCAN disagreed on which magnets are half-metals, as on Co₂MnSi and Co₂FeSi, and we have no test of one spin's gap against measurement."}, "notes": ["HSE06 exaggerates a metal's splitting of the spins, and can make a half-metal of one that really has no such gap, or no moments.", "The calculation keeps the crystal's symmetry, so it could miss a gap that needs orbitals or charges to order, or atoms to pair."], "caution": "The crystal's structure or ground state is in some doubt; see the notes after the results.", "values": {"band_gap_eV": 0.0, "gap_of_one_spin_eV": 3.37, "sizes_of_the_largest_moments_within_atomic_spheres_μB": {"Ag": 0.18, "S": 0.11}}, "structure": {"cell": {"a": 5.706, "c": 10.873}, "sites": [["Ag", "2a", 0, 0, 0], ["Ag", "2c", 0, 0.5, 0.25], ["Mg", "2b", 0, 0, 0.5], ["Al", "2d", 0, 0.5, 0.75], ["S", "8g", 0.2241, 0.2649, 0.6322]], "relaxed_in": "r²SCAN", "starting_structure": "a calculated one from the Alexandria database"}, "ground_state": {"method": "r²SCAN", "program": "dft", "energy_above_hull_meV_per_atom": 91, "band_gap_eV": 0.0, "magnetic_order": "ferromagnetic"}, "notes_on_the_results": {"notes": ["It is a half-metal in HSE06: the majority spin has a gap of 3.37 eV, with the Fermi level about 0.2 eV above the gap's lower edge.", "In r²SCAN it isn't a half-metal.", "The remaining notes are on the crystal's structure and ground state.", "DFT often gives a metal weak moments that the real one lacks, so this one's may not be real."]}, "run_times": {"this_property": ["HSE06 single point with band energies (8 atoms, 5×5×5 k-mesh, bands at 9 k-points, spin-polarised): 56 s on 16 vCPUs (AMD EPYC).", "PBEsol+U single point (8 atoms, 16 k-points, spin-polarised): 6 s on 4 vCPUs (AMD EPYC).", "HSE06 single point (8 atoms, 5×5×5 k-mesh, spin-polarised): 22 s on 16 vCPUs (AMD EPYC).", "Together these used 21 vCPU-minutes."]}}